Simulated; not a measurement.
{"material": "amorphous Ta₀.₉La₀.₁O₂.₄ on monolayer MoS₂", "family": "amorphous insulators on monolayer channels", "design": {"channel": "MoS2", "host": "Ta", "guest": "La", "share": 0.1, "nitrogen": 0}, "what": "one cell of amorphous Ta₀.₉La₀.₁O₂.₄", "formula": "La3Ta27O72", "method": "Quenched from the melt with the learned potential PET-MAD, which also gave the vibrations, and relaxed with its cell in r²SCAN (our DFT code). The gap with vibrations is from one snapshot, so its difference from the gap at rest is noisy. A gap is at Γ. It passes over one filled level for every 20 anions, and up to as many empty ones that are spread over fewer than ten atoms. The optical permittivity is from r²SCAN in VASP.", "check_against_measurements": {"summary": "This method failed its check, against 20 barriers for holes by photoemission on MoS₂ and WS₂ of one or more layers. A change of insulator was 1.31 eV off (root mean square), where 0.5 was allowed and predicting no change gives 1.28. The values were 1.0 eV off, and the worst, one each of TiO₂ and ZnO, 2.5 eV. Three changes of channel on silica were 0.95 eV off, against 0.57. Six conduction edges by internal photoemission were from 0.4 eV too low to 1.4 eV too high. These figures are from before hydrogen was tethered to the anions in the melt. The channel's gap, which the barrier for electrons subtracts, is unchecked, as are the density, the permittivity and the bonds.", "properties": {}}, "caveats": ["By our own rule, a cell is partly crystallised if its cations' strongest Bragg peak is over half a perfect crystal's. Glassy ones have 0.15 to 0.4 of it, and some lie between.", "The hybrid's gaps of these glasses can miss those of real films by about 2 eV either way. Silica's is 9.9 eV against a measured 8.9 (Afanas'ev and Stesmans, 2000)."], "quench_ps": 14.1, "partly_crystallised": false, "density_g_cm3": 6.893, "optical_permittivity_zz": 3.906, "gap_ev": {"r2scan": 4.113, "hse06": 5.177, "dielectric_dependent_pbe0": 6.0, "dielectric_dependent_pbe0_with_vibrations": 5.759}, "cations": {"La": {"anions_around": 6.667, "median_bond_angstrom": 2.495}, "Ta": {"anions_around": 5.519, "median_bond_angstrom": 1.952}}, "largest_force_left_ev_angstrom": 0.053, "structure_from_learned_potential": {"lattice_angstrom": [[11.57, 0.0, 0.0], [0.0, 11.57, 0.0], [0.0, 0.0, 11.57]], "sites_fractional": [["O", 0.1053, 0.2882, 0.8158], ["Ta", 0.492, 0.5413, 0.0345], ["Ta", 0.4125, 0.533, 0.5038], ["Ta", 0.8026, 0.6299, 0.0775], ["O", 0.0856, 0.9173, 0.2608], ["O", 0.8523, 0.615, 0.9106], ["O", 0.2417, 0.9609, 0.9858], ["Ta", 0.1667, 0.2556, 0.4696], ["Ta", 0.3069, 0.0968, 0.7099], ["O", 0.6026, 0.6679, 0.7928], ["O", 0.7514, 0.2283, 0.0592], ["O", 0.6651, 0.9119, 0.8159], ["Ta", 0.7051, 0.3434, 0.4611], ["Ta", 0.2563, 0.7904, 0.6183], ["O", 0.3649, 0.4881, 0.1228], ["O", 0.5268, 0.1545, 0.9907], ["O", 0.8132, 0.6477, 0.2431], ["O", 0.8626, 0.4814, 0.0936], ["Ta", 0.3293, 0.8141, 0.9863], ["O", 0.1913, 0.3915, 0.3885], ["Ta", 0.176, 0.9855, 0.1319], ["La", 0.8801, 0.8647, 0.2681], ["O", 0.526, 0.5051, 0.6252], ["O", 0.1034, 0.165, 0.3498], ["O", 0.4113, 0.7583, 0.6501], ["O", 0.3919, 0.5386, 0.3462], ["O", 0.4678, 0.1111, 0.6836], ["O", 0.4762, 0.52, 0.8759], ["O", 0.7227, 0.0651, 0.6501], ["Ta", 0.6196, 0.1857, 0.6759], ["O", 0.944, 0.2641, 0.2154], ["O", 0.6398, 0.6116, 0.0678], ["Ta", 0.4458, 0.9545, 0.2568], ["O", 0.4195, 0.6879, 0.0436], ["O", 0.9005, 0.8802, 0.7851], ["O", 0.7193, 0.4219, 0.8817], ["O", 0.3927, 0.3751, 0.5071], ["Ta", 0.0012, 0.3943, 0.128], ["O", 0.2684, 0.5969, 0.5567], ["O", 0.2018, 0.6187, 0.2651], ["O", 0.582, 0.878, 0.3335], ["O", 0.1629, 0.3753, 0.1612], ["Ta", 0.5931, 0.4813, 0.7653], ["O", 0.3724, 0.3171, 0.2685], ["O", 0.1799, 0.1758, 0.6349], ["O", 0.0063, 0.5841, 0.5128], ["Ta", 0.1752, 0.7761, 0.3028], ["O", 0.9133, 0.0034, 0.4183], ["O", 0.1983, 0.8017, 0.4691], ["La", 0.0138, 0.741, 0.874], ["O", 0.7936, 0.4787, 0.4366], ["O", 0.3138, 0.1767, 0.4588], ["Ta", 0.8495, 0.4889, 0.7986], ["O", 0.6129, 0.8446, 0.5978], ["O", 0.2992, 0.0635, 0.198], ["O", 0.7051, 0.1693, 0.8284], ["O", 0.059, 0.0825, 0.0818], ["O", 0.115, 0.384, 0.5969], ["O", 0.2135, 0.7368, 0.9136], ["Ta", 0.8044, 0.0059, 0.7978], ["O", 0.9838, 0.4869, 0.2809], ["O", 0.1328, 0.7191, 0.6899], ["O", 0.9944, 0.2231, 0.5187], ["O", 0.2192, 0.8124, 0.1386], ["O", 0.2564, 0.9412, 0.6825], ["Ta", 0.8996, 0.1506, 0.0709], ["Ta", 0.9089, 0.5886, 0.3748], ["Ta", 0.5511, 0.8089, 0.7547], ["O", 0.0139, 0.7243, 0.3326], ["O", 0.7863, 0.7414, 0.4346], ["O", 0.5506, 0.3171, 0.7891], ["Ta", 0.4531, 0.2449, 0.3935], ["O", 0.9996, 0.5548, 0.7517], ["O", 0.7004, 0.3288, 0.6254], ["Ta", 0.1157, 0.5432, 0.6287], ["O", 0.5767, 0.2045, 0.5077], ["Ta", 0.6336, 0.2628, 0.9537], ["O", 0.869, 0.0659, 0.2144], ["O", 0.2211, 0.5112, 0.7646], ["Ta", 0.6318, 0.7774, 0.4547], ["O", 0.9714, 0.285, 0.0046], ["O", 0.5779, 0.3691, 0.3671], ["Ta", 0.0121, 0.2359, 0.689], ["O", 0.8902, 0.7686, 0.0683], ["O", 0.9021, 0.3462, 0.7318], ["O", 0.5408, 0.6494, 0.4595], ["O", 0.9382, 0.1065, 0.7371], ["O", 0.4323, 0.8512, 0.8608], ["O", 0.2988, 0.3606, 0.9481], ["Ta", 0.1707, 0.4186, 0.8839], ["O", 0.8529, 0.0434, 0.9552], ["O", 0.7473, 0.5414, 0.6942], ["O", 0.334, 0.862, 0.3216], ["Ta", 0.9345, 0.1453, 0.3589], ["Ta", 0.2698, 0.4664, 0.2549], ["La", 0.3695, 0.2321, 0.0747], ["O", 0.2963, 0.1346, 0.8545], ["O", 0.5456, 0.3767, 0.0437], ["O", 0.4509, 0.9098, 0.1086], ["O", 0.4919, 0.1132, 0.2994], ["O", 0.7947, 0.2279, 0.3986], ["O", 0.0704, 0.492, 0.9903]]}, "structure_after_r2scan": {"lattice_angstrom": [[11.543, -0.007, -0.095], [-0.007, 11.412, -0.252], [-0.095, -0.252, 11.81]], "sites_fractional": [["O", 0.1109, 0.2791, 0.8136], ["Ta", 0.4914, 0.5437, 0.0337], ["Ta", 0.4116, 0.5387, 0.5124], ["Ta", 0.8006, 0.6329, 0.082], ["O", 0.0884, 0.9116, 0.2713], ["O", 0.8527, 0.6187, 0.9188], ["O", 0.2693, 0.9893, 0.0151], ["Ta", 0.1666, 0.2591, 0.4656], ["Ta", 0.3092, 0.0982, 0.6977], ["O", 0.5995, 0.6731, 0.8033], ["O", 0.7513, 0.2209, 0.0553], ["O", 0.6625, 0.9211, 0.8128], ["Ta", 0.7021, 0.3493, 0.4634], ["Ta", 0.257, 0.7817, 0.6136], ["O", 0.3839, 0.4992, 0.1407], ["O", 0.5298, 0.1504, 0.9729], ["O", 0.8132, 0.6459, 0.2445], ["O", 0.8618, 0.4813, 0.0903], ["Ta", 0.3309, 0.8284, 0.9849], ["O", 0.1914, 0.39, 0.3839], ["Ta", 0.1783, 0.9845, 0.1533], ["La", 0.8797, 0.8609, 0.2759], ["O", 0.5228, 0.5059, 0.6338], ["O", 0.0991, 0.1625, 0.3462], ["O", 0.4141, 0.7511, 0.6492], ["O", 0.368, 0.5553, 0.3626], ["O", 0.4689, 0.1114, 0.672], ["O", 0.4741, 0.5165, 0.8757], ["O", 0.7204, 0.0637, 0.6428], ["Ta", 0.6206, 0.1905, 0.6692], ["O", 0.9401, 0.2617, 0.2112], ["O", 0.6355, 0.6216, 0.0691], ["Ta", 0.4484, 0.9484, 0.2671], ["O", 0.4054, 0.6876, 0.0252], ["O", 0.8936, 0.8783, 0.767], ["O", 0.7218, 0.4196, 0.8789], ["O", 0.3931, 0.3801, 0.5028], ["Ta", 0.9977, 0.3927, 0.1289], ["O", 0.266, 0.5919, 0.5752], ["O", 0.1939, 0.6117, 0.2429], ["O", 0.5802, 0.8683, 0.3469], ["O", 0.1607, 0.3783, 0.1596], ["Ta", 0.5921, 0.4821, 0.7699], ["O", 0.3735, 0.3111, 0.2602], ["O", 0.1804, 0.1743, 0.6256], ["O", 0.0085, 0.5783, 0.5149], ["Ta", 0.1776, 0.766, 0.2996], ["O", 0.9076, 0.0102, 0.4165], ["O", 0.2066, 0.7817, 0.4643], ["La", 0.0034, 0.7572, 0.8719], ["O", 0.7914, 0.4843, 0.4411], ["O", 0.3147, 0.1803, 0.4539], ["Ta", 0.85, 0.4927, 0.8029], ["O", 0.6162, 0.8353, 0.6038], ["O", 0.3029, 0.0613, 0.2247], ["O", 0.7108, 0.1752, 0.8199], ["O", 0.0577, 0.0665, 0.0867], ["O", 0.1217, 0.385, 0.5979], ["O", 0.2034, 0.7764, 0.9061], ["Ta", 0.803, 0.0102, 0.7854], ["O", 0.9766, 0.4822, 0.2824], ["O", 0.1303, 0.7262, 0.689], ["O", 0.9936, 0.229, 0.5138], ["O", 0.2153, 0.8158, 0.1331], ["O", 0.2634, 0.9411, 0.6669], ["Ta", 0.9005, 0.141, 0.0698], ["Ta", 0.9091, 0.5895, 0.3798], ["Ta", 0.5488, 0.8111, 0.7568], ["O", 0.0163, 0.7193, 0.339], ["O", 0.7926, 0.7372, 0.4393], ["O", 0.5504, 0.3154, 0.783], ["Ta", 0.4533, 0.2469, 0.3882], ["O", 0.9896, 0.5716, 0.7502], ["O", 0.7061, 0.3316, 0.6245], ["Ta", 0.1104, 0.5467, 0.6382], ["O", 0.574, 0.2128, 0.5067], ["Ta", 0.6387, 0.263, 0.95], ["O", 0.8671, 0.0606, 0.2112], ["O", 0.2073, 0.5125, 0.7803], ["Ta", 0.6362, 0.7686, 0.4614], ["O", 0.9761, 0.2717, 0.0081], ["O", 0.5743, 0.3727, 0.368], ["Ta", 0.0157, 0.2358, 0.6815], ["O", 0.883, 0.7758, 0.0793], ["O", 0.912, 0.3522, 0.7312], ["O", 0.5501, 0.6349, 0.4622], ["O", 0.9383, 0.1075, 0.7248], ["O", 0.4304, 0.8609, 0.8611], ["O", 0.3012, 0.3593, 0.963], ["Ta", 0.1718, 0.4109, 0.8914], ["O", 0.858, 0.0415, 0.9417], ["O", 0.7445, 0.5463, 0.7044], ["O", 0.3339, 0.8502, 0.3187], ["Ta", 0.9299, 0.1491, 0.3535], ["Ta", 0.2767, 0.4596, 0.2531], ["La", 0.3606, 0.1919, 0.0482], ["O", 0.2991, 0.1306, 0.8433], ["O", 0.5549, 0.3825, 0.0348], ["O", 0.46, 0.9076, 0.1198], ["O", 0.5033, 0.1067, 0.3084], ["O", 0.7919, 0.2348, 0.3952], ["O", 0.0628, 0.4815, 0.9886]]}, "run_times": ["r²SCAN and HSE06 on the channel in our DFT code, 2 runs (3 to 12 atoms): 8 to 30 s each on 16 vCPUs (AMD EPYC, Intel Xeon).", "melt, quench and vibrations of the glass with PET-MAD, 6 runs (102 atoms): 1,970 to 2,643 s each on 4 vCPUs (AMD EPYC).", "r²SCAN relaxation of the glass in our DFT code, 6 runs (102 atoms): 142 to 890 s each on 16 vCPUs (AMD EPYC, Intel Xeon).", "levels of the glass in our DFT code, once with HSE06 and twice with dielectric-dependent PBE0, 6 runs (102 atoms): 246 to 553 s each on 16 vCPUs (AMD EPYC).", "melt and quench of the film with PET-MAD, 16 runs (114 atoms): 677 to 2,527 s each on 4 vCPUs (AMD EPYC, Intel Xeon).", "relaxation of the sheet on the film with PET-MAD and D3, 16 runs (150 atoms): 354 to 750 s each on 4 vCPUs (AMD EPYC).", "r²SCAN+rVV10 relaxation of the stack in our DFT code, 16 runs (150 atoms): 63 to 152 s each on 16 vCPUs (AMD EPYC, Intel Xeon)."]}